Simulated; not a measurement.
{"fragment": "Al(CH3)3", "formula": "AlC3H9", "covered_by": "Al*, 19 in the cell, or 16.4 a nm²", "face": "Al₃Sc(111)", "about": "Part of a network of reactions for the thermal atomic layer deposition of Al3Sc on itself. The slab was cut from the crystal at rev-vdW-DF2's lattice (a = 4.094 Å), and is 7.3 Å thick, with its lowest 50% of atoms held and Al and Sc outermost. In rev-vdW-DF2 it had the lowest surface energy of 9 endings of 5 low-index faces that aren't polar, each in its smallest cell, at chemical potentials midway between those of the film's equilibria with its two neighbouring solids. In rev-vdW-DF2's tests of this slab with Cl, CO and an adatom, a finer k-mesh than the energies' moved an energy of adsorption by up to 0.03 eV (2.3%), a wider cell (where the site was the same) by 0.04 eV (2.8%), and more held layers by 0.11 eV (7.6%), where the percentages are of those energies' mean size.", "method": "Plane-wave PAW DFT in our DFT code. rev-vdW-DF2 made the structures and vibrations, from starts that learned potentials proposed, and r²SCAN+rVV10, optB88-vdW and RPBE are single points on those structures. optB88-vdW is close kin to rev-vdW-DF2, so their agreement shows little. RPBE has no dispersion, so it binds large fragments too weakly, to the slab and to each other. A star marks what is adsorbed. Energies are electronic, with no zero-point energy unless they say so. PET-MAD ran with D3 dispersion. The slab is Al48Sc16, with its lowest 32 atoms held, in a cell of 1.16 nm² by 27.5 Å, with a dipole correction. Its k-mesh is 2×2 shifted for structures and 3×3 shifted for energies, which are extrapolated from a Gaussian smearing of 0.2 eV. Each energy had a search for lower electronic states. rev-vdW-DF2's also tested for a magnet, and the other methods have spin only where it found one. In a bond or a structure the slab's atoms are marked (s) and the layer's (l), and z is from the slab's highest atom under the layer alone. Atoms count as bonded within 1.22 times the sum of their covalent radii plus 0.1 Å, and hollows of different stacking aren't told apart. Wavenumbers are with the slab held still, so by the reduced mass the stretch of a bond to one of its atoms is too low, by up to about half where that atom is much the lighter. The layer is held still too, so the stretch of a heavy atom's bond to one of its light atoms can be several times too low. The layer serves as the surface. Its atoms stay near their places in the lowest arrangement found in which all touch the slab, and none of the slab's moves by over about 1.8 Å. Each energy is taken against that layer alone. Whatever the equation names is added to the whole layer. Whether such a layer would form, or last at a process's temperature, isn't tested here.", "the_layer_alone_in_rev-vdW-DF2": {"copies_by_their_bonds": {"Al to 2 Al and 1 Sc": 5, "Al to 1 Al": 5, "Al to 1 Al and 1 Sc": 4, "Al to 1 Sc": 2, "Al to 3 Al": 2, "Al to 2 Al": 1}, "contacts_of_bonding_length_between_copies": {"Al–Al": 57}}, "known_errors": ["Against 9 binding energies of H, O and small molecules on Ru, Rh and Ir, derived from measurements, the mean absolute error was 0.33 eV (29% of the mean size) in rev-vdW-DF2, 0.49 (43%) in r²SCAN+rVV10, 0.33 (29%) in optB88-vdW and 0.29 (25%) in RPBE. In rev-vdW-DF2, all of them were too strong. RPBE's error is mostly that of NH₃ and two alkanes, which it binds too weakly or not at all. In rev-vdW-DF2, 7 differences between them of over 0.2 eV (0.61 on average) were 25% off, and 100% had the right sign. So rev-vdW-DF2 missed our pass mark (0.2 eV and 25%, with differences under 50% off and 85% right in sign). Trends between faces are barely tested. No measured case had a halogen, a precursor or a large ligand, or was on Mo or a compound.", "In all 26 whole reactions that were checked against tabulated enthalpies (of metal halides, carbonyls and RuO₄), all four methods put the way from the gaseous precursor to the film too far uphill, by a mean 1.6 to 1.9 eV a molecule (47% to 57% of the mean size). Their spread doesn't show this error, and how it's shared among the steps is unknown.", "That check is of clean faces. Among spectators only two values were checked, water's binding among O on Ru and CO's barrier to burning among O on Rh (with 0.44 of a layer, against the measured 0.5), and the mean absolute error was 0.18 eV (20% of the mean size) in rev-vdW-DF2, 0.33 (37%) in r²SCAN+rVV10, 0.18 (21%) in optB88-vdW and 0.27 (30%) in RPBE. These are too few for a pass.", "A lower arrangement may exist. A fragment that is no step's reactant has seldom had such a start.", "Of 161 random states and tops on covered faces, a search twice as long from another seed found one lower by over 0.1 eV for 29 (18%), by 1.12 eV at most, and only a higher one for 25. It found one for 1 of the 2 that had none.", "In 14 random cases with no spin in the narrower cells, VASP's r²SCAN+rVV10 gave the saddles' heights over their two ends within 0.008 eV of this program's on average (1.0% of their mean size), and 0.04 eV at worst."], "search": "The learned potential PET-MAD relaxed 112 starts, and then 64 changes to the lowest. The starts brought the free molecule down onto the layer, and as that could bond its centre to the surface, 48 more were docked. Another learned potential relaxed the lowest again, with more starts. DFT relaxed 5 of the proposed structures.", "reaction": "Al(CH3)3(g) → Al(CH3)3*", "its_energy_eV": {"covered": {"rev-vdW-DF2": -1.15, "r²SCAN+rVV10": -1.17, "optB88-vdW": -1.23, "RPBE": -0.5, "range": "0.73 eV, 72% of their mean size (0.08 eV without RPBE)", "signs": "agree"}, "clean": {"rev-vdW-DF2": -1.07, "r²SCAN+rVV10": -1.15, "optB88-vdW": -1.11, "RPBE": -0.2}}, "rise_from_the_clean_face_eV": {"rev-vdW-DF2": -0.07, "r²SCAN+rVV10": -0.02, "optB88-vdW": -0.13, "RPBE": -0.3, "range": "0.28 eV, 215% of their mean size (0.11 eV without RPBE)", "signs": "too near zero to tell"}, "in_rev-vdW-DF2": {"bonded": "Al to 2 Al; C to 1 Al", "bonded_on_the_clean_face": "Al to 2 Al and 1 Sc; C to 1 Sc; H to 1 Sc", "bonds_to_the_slab_Å": {"Al1–Al(l)": [2.65, 2.87], "C6–Al(l)": [2.08]}, "own_bonds_Å": {"Al1–C2": 1.97, "Al1–C6": 2.36, "Al1–C10": 1.98}, "bader_charge_e": -0.26, "bader_charges_e": {"Al1": 2.02, "C2": -0.7, "C6": -0.85, "C10": -0.7}, "work_function_eV": {"the_layer_alone": 4.2, "with_it": 4.09}, "structure_Å": "Al1 0.00 0.00 5.82; C2 0.99 -1.64 6.30; H3 0.84 -2.45 5.57; H4 2.07 -1.44 6.34; H5 0.68 -2.02 7.29; C6 -2.15 -0.97 5.68; H7 -2.11 -2.06 5.85; H8 -3.21 -0.66 5.60; H9 -1.87 -0.50 6.64; C10 -0.27 1.51 7.06; H11 -1.06 2.19 6.72; H12 -0.54 1.17 8.08; H13 0.66 2.10 7.15; Al(l) -1.75 -0.70 3.66; Al(l) 0.49 0.97 3.40"}, "doubts": ["Some of these results are doubtful; see the notes after them."], "notes_on_the_results": {"doubts": ["Al(CH3)3* moves distant atoms of the slab or the layer by up to 1.21 Å, so its energy may include a change of the face itself.", "In rev-vdW-DF2 2 of 5 starts of Al(CH3)3* didn't stay as they were. The lowest of those became Al(CH3)* + 2 CH3*, 0.87 eV below the given state, which may be short-lived."]}, "run_times": ["a search for a fragment's layers with the learned potential PET-MAD (84 atoms): 1,716 s on 16 vCPUs (AMD EPYC).", "anneals by molecular dynamics, and relaxations with a learned potential, and not DFT (83 atoms): 96 s on one shared H100.", "relaxations with a learned potential, and not DFT, 2 runs (83 to 96 atoms): 1 to 16 s each on one shared H100.", "rev-vdW-DF2 relaxation of a slab in our DFT code, 10 runs (83 to 96 atoms): 60 to 1,451 s each on 16 vCPUs (AMD EPYC, Intel Xeon).", "rev-vdW-DF2 single point on a slab in our DFT code, with a search for lower electronic states, 4 runs (83 to 96 atoms): 43 to 652 s each on 16 vCPUs (AMD EPYC, Intel Xeon).", "a search for a fragment's poses with the learned potential PET-MAD (96 atoms): 1,081 s on 16 vCPUs (Intel Xeon).", "r²SCAN+rVV10 single point on a slab in our DFT code, with a search for lower electronic states, 2 runs (83 to 96 atoms): 122 to 165 s each on 16 vCPUs (Intel Xeon).", "optB88-vdW single point on a slab in our DFT code, with a search for lower electronic states, 2 runs (83 to 96 atoms): 40 to 165 s each on 16 vCPUs (AMD EPYC, Intel Xeon).", "RPBE single point on a slab in our DFT code, with a search for lower electronic states, 2 runs (83 to 96 atoms): 32 to 49 s each on 16 vCPUs (AMD EPYC, Intel Xeon).", "rev-vdW-DF2 force constants of an adsorbate by finite differences in our DFT code, 3 runs (96 atoms): 277 to 324 s each on 16 vCPUs (AMD EPYC)."]}